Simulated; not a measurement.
{"formula": "In3AlAs4", "space_group": "P-43m", "property": "a dopant's or impurity's charge states, levels and formation energy", "of": {"defect": "Ge on As's site"}, "series": ["Guests on As's site in In3AlAs4 (P-43m)", "Ge on As's site in different crystals"], "results": {"r²SCAN+rVV10": {"method": {"name": "r²SCAN+rVV10 supercell at one k-point, searched from several starting structures in PBEsol, corrected for its size, and set against HSE06's band edges", "program": "VASP 6.6.1 for the supercells and the alignment of the band edges, and our DFT code for the host's permittivities, gap in HSE06 and competing phases, with our own scripts for the search, the relaxations and the size correction", "known_error": "As it's run here, 23 levels of single acceptors were 0.20 eV from measured ones on average, or 48% of their mean depth, and mostly too deep. It gave no value for 1 more, which may be the harder ones. The tests of the method as it's run here weren't blind: the calculation, and our rules for which values count, were refined after results on those cases had been seen, though nothing was fitted to them. With earlier builds and no larger supercell, a blind test missed our pass mark on 15 acceptors, whose depths were 0.20 eV from measured ones on average (75% of the mean depth), and mostly too large. Formation energies were checked only for 8 interstitial 3d metals in Si, and were 0.43 eV (16%) from measured ones on average, and mostly too low.", "formation_energies": "They are VASP's, all shifted by under 0.01 eV, which is our DFT code's difference from it on single points at a charge of −1, each with its own elements. That is because VASP's PAW files here are lighter."}, "values": {"host_band_gap_in_HSE06_eV": 1.04, "stable_charges": [0, -1], "transition_levels": [{"charges": "0/-1", "above_valence_band_eV": 0.18, "below_conduction_band_eV": 0.86}], "formation_energy_with_fermi_level_at_valence_band_top_eV": {"0": 1.13, "-1": 1.31}, "formation_energy_with_fermi_level_in_mid_gap_eV": 0.79, "growth_for_these_energies": {"favours_the_defect": "most", "chemical_potentials_from_elements_at_0_K_eV": {"Ge": 0.0, "As": -0.72}, "in_equilibrium_with": ["the phases into which the crystal would decompose, in its place", "elemental Ge", "elemental In", "solid InAs from the Materials Project"]}, "unpaired_electrons": {"0": 1, "-1": 0}}, "bader_charges": {"method": "Bader's partition of r²SCAN+rVV10's density in our DFT code, on VASP's structures and spins, in units of e. They are usually much smaller than formal charges.", "by_the_cell's_charge": {"0": {"guest": -0.87, "atom_that_it_replaces": -1.15, "nearest_neighbours": [{"element": "In", "count": 3, "mean_charge": 0.72, "in_the_perfect_crystal": 0.84}, {"element": "Al", "count": 1, "mean_charge": 2.04, "in_the_perfect_crystal": 2.08}]}, "−1": {"guest": -0.98, "atom_that_it_replaces": -1.15, "nearest_neighbours": [{"element": "In", "count": 3, "mean_charge": 0.7, "in_the_perfect_crystal": 0.84}, {"element": "Al", "count": 1, "mean_charge": 2.02, "in_the_perfect_crystal": 2.08}]}}}, "second_code": {"method": "Our DFT code repeated the stable states in r²SCAN+rVV10 as single points on VASP's structures and spins, with its own PAW files and its own energies of the elements. It then searched each for a lower electronic state, with the spin free and the atoms held. The structures, the band edges, any change in a larger supercell and any hydrogen-like estimate are taken from the first calculation, so those aren't checked.", "levels_above_valence_band": {"(0/−1)": {"VASP_eV": 0.18, "dft_eV": 0.17, "difference_as_percent_of_the_gap": -0.5}}, "formation_energy_from_the_elements_in_mid_gap": {"VASP_eV": 1.51, "dft_eV": 1.51, "difference_as_percent": -0.1}, "search_by_charge": {"0": "It found no state more than 0.05 eV lower.", "−1": "It found no state more than 0.05 eV lower."}}, "g0w0": {"method": "Our DFT code ran G₀W₀ from r²SCAN, without spin–orbit coupling, on the host's own cell, with a k-mesh of 3×3×3, and on the defect's closed shells, with the supercell's 48 sites and one k-point. A closed shell's quasiparticle gives the level with the atoms held, and our own code corrects that for the cell's size, taking its charge as a point. VASP's energy of the relaxation that follows is added where an electron leaves, and subtracted where one arrives. A level that takes several electrons at once is the mean of its steps. These levels weren't converged in the cell's size or checked against measurements, and a d or f level can depend strongly on the functional from which G₀W₀ starts.", "host's_gap_eV": 1.07, "levels": {"(0/−1)": {"r²SCAN+rVV10's_level_as_percent_of_HSE06's_gap": 17, "G₀W₀'s_level_above_its_valence_band_eV": 0.16, "as_percent_of_its_gap": 15, "steps": [{"from_charge": -1, "to_charge": 0, "G₀W₀'s_level_with_the_atoms_held_eV": 0.01, "r²SCAN+rVV10's_relaxation_energy_eV": 0.15, "doubt": "Relaxed from its copy nearest the initial structure, the final state lies 0.09 eV higher in this supercell, so the relaxation energy is unsure by at least that difference."}]}}}}, "HSE06": {"method": {"name": "HSE06 supercell at one k-point, with the atoms relaxed from where r²SCAN+rVV10 left them after a search in PBEsol, and corrected for its size", "program": "Our DFT code, after the semilocal runs in VASP 6.6.1, with our own scripts for the search, the relaxations and the size correction", "known_error": "As it's run here, 22 levels of single acceptors were 0.12 eV from measured ones on average, or 29% of their mean depth. It gave no value for 2 more, which may be the harder ones. The tests of the method as it's run here weren't blind: the calculation, and our rules for which values count, were refined after results on those cases had been seen, though nothing was fitted to them."}, "values": {"host_band_gap_eV": 1.04, "stable_charges": [0, -1], "transition_levels": [{"charges": "0/-1", "above_valence_band_eV": 0.14, "below_conduction_band_eV": 0.9}]}}, "DD-RSH-CAM": {"method": {"name": "DD-RSH-CAM supercell at one k-point, with the atoms relaxed from where r²SCAN+rVV10 left them after a search in PBEsol, and corrected for its size", "program": "Our DFT code, after the semilocal runs in VASP 6.6.1, with our own scripts for the search, the relaxations and the size correction", "known_error": "As it's run here, 20 levels of single acceptors were 0.53 eV from measured ones on average, or 122% of their mean depth, and mostly too deep. We count that as a miss. It gave no value for 4 more, which may be the harder ones. The tests of the method as it's run here weren't blind: the calculation, and our rules for which values count, were refined after results on those cases had been seen, though nothing was fitted to them."}, "values": {"host_band_gap_eV": 1.15, "stable_charges": [0, -1], "transition_levels": [{"charges": "0/-1", "above_valence_band_eV": 0.21, "below_conduction_band_eV": 0.95}], "capture_of_a_carrier": {"charge_before": 0, "captures": "electron", "zero_phonon_line_eV": 0.95, "relaxation_energy_eV": 0.22, "mean_phonon_energy_meV": 22, "huang_rhys_factor": 9.9, "classical_barrier_to_nonradiative_capture_eV": 0.61, "emission_peak_if_radiative_eV": 0.73, "emission_width_at_300_K_eV": 0.26}}}}, "agreement": "The functionals r²SCAN+rVV10, HSE06 and DD-RSH-CAM agree that this defect can turn negative (an acceptor level), and that it is stable at a charge of 0 and −1. A level counts here however deep it is, and needn't dope the crystal. The one level that can be compared is (0/−1): r²SCAN+rVV10, HSE06 and DD-RSH-CAM put it 17%, 13% and 18% of the way up their gaps, and differ by 5% of the gap. These results aren't independent: the hybrids start from r²SCAN+rVV10's structures and spins, or from each other's, and try no other charge, and r²SCAN+rVV10 takes HSE06's band edges.", "formation_energy_from_the_elements_in_mid_gap": {"about": "The guest comes from its element at 0 K, and any atom that it replaces returns to its own, so no compound limits their chemical potentials. The Fermi level is in the middle of HSE06's gap, and each method has its own lowest charge there. The elements have r²SCAN's structures and magnetic orders in each method, but for weak moments and moves worth under 0.05 eV, and any change that r²SCAN found in a larger supercell is added in each. Unless it's noted otherwise, the r²SCAN and rev-vdW-DF2 values are VASP's, shifted by our DFT code's difference from it on single points in r²SCAN. The HSE06 value comes from the same code and supercells as its levels, with no dispersion forces. The rev-vdW-DF2 value comes from single points in VASP on r²SCAN's structures and spins, at each charge within 0.5 eV of the lowest in r²SCAN. HSE06's and rev-vdW-DF2's formation energies haven't been checked against measurements.", "r²SCAN+rVV10": {"program": "VASP, shifted towards our DFT code", "charge": -1, "energy_eV": 1.51}, "HSE06": {"program": "our DFT code", "charge": -1, "energy_eV": 1.57, "by_charge_with_fermi_level_at_valence_band_top_eV": {"0": 1.95, "−1": 2.09}}, "rev-vdW-DF2": {"program": "VASP, shifted towards our DFT code", "charge": -1, "energy_eV": 1.31}, "agreement": {"on_the_sign": "they agree", "spread_eV": 0.26, "spread_as_percent_of_the_mean_size": 18}}, "explaining_quantities": {"about": "These are for the first supercell, and the charges that came out stable, except those whose energy is only an estimate. Each functional relaxes from the last one's structure, and stops once it's predicted to gain under 8 meV more (16 in r²SCAN, after its first step), so distances may be a few hundredths of an Å off its own minimum, or still the last one's. One k-point can split bonds that should be equal, by as much as 6% for a soft centre in a narrow gap, and so a splitting of that size doesn't show a real distortion. A guest's move off its site may be false too. Orbitals are Kohn–Sham ones at the supercell's one k-point, which misses the band edges, and count from that functional's own valence-band top with no correction for the cell's charge, so they aren't transition levels. The nearest atoms needn't all be bonded.", "host_band_edges_on_r²SCAN+rVV10's_structure_with_the_mean_potentials_aligned": {"r²SCAN+rVV10": {"valence_band_top_eV": 0.0, "conduction_band_bottom_eV": 0.74}, "HSE06": {"valence_band_top_eV": -0.17, "conduction_band_bottom_eV": 0.87}}, "host_static_permittivity_in_r²SCAN_principal_values": [13.6, 13.6, 13.6], "r²SCAN+rVV10": {"moments_and_shares": "within VASP's atomic spheres", "nearest_atoms_of_the_replaced_atom_Å": {"Al": [2.48], "In": [2.62, 2.62, 2.62]}, "by_charge": {"0": {"no_atom_moved_in_this_functional": true, "nearest_atoms_Å": {"Al": [2.46], "In": [2.59, 2.61, 2.68]}, "guest_off_its_site_Å": 0.1, "largest_move_of_a_host_atom_Å": 0.12, "the_cell's_moment_μB": 1, "moment_on_the_guest_μB": 0.17, "highest_filled_orbital": {"eV": -0.33, "percent_on_the_guest": 14}, "lowest_empty_orbital": {"eV": 0.02, "percent_on_the_guest": 24}}, "-1": {"no_atom_moved_in_this_functional": true, "nearest_atoms_Å": {"Al": [2.45], "In": [2.57, 2.56, 2.57]}, "guest_off_its_site_Å": 0.04, "largest_move_of_a_host_atom_Å": 0.08, "the_cell's_moment_μB": 0, "highest_filled_orbital": {"eV": -0.18, "percent_on_the_guest": 20}, "lowest_empty_orbital": {"eV": 2.14, "percent_on_the_guest": 1}}}}, "HSE06": {"moments_and_shares": "Hirshfeld's and Voronoi's, in our DFT code", "nearest_atoms_of_the_replaced_atom_Å": {"Al": [2.48], "In": [2.62, 2.62, 2.62]}, "by_charge": {"0": {"nearest_atoms_Å": {"Al": [2.47], "In": [2.6, 2.63, 2.71]}, "guest_off_its_site_Å": 0.1, "largest_move_of_a_host_atom_Å": 0.11, "the_cell's_moment_μB": 1, "moment_on_the_guest_μB": 0.3, "highest_filled_orbital": {"eV": -0.34, "percent_on_the_guest": 16}, "lowest_empty_orbital": {"eV": 0.35, "percent_on_the_guest": 27}}, "-1": {"no_atom_moved_in_this_functional": true, "nearest_atoms_Å": {"Al": [2.45], "In": [2.57, 2.56, 2.57]}, "guest_off_its_site_Å": 0.04, "largest_move_of_a_host_atom_Å": 0.08, "the_cell's_moment_μB": 0, "highest_filled_orbital": {"eV": -0.21, "percent_on_the_guest": 20}, "lowest_empty_orbital": {"eV": 2.49, "percent_on_the_guest": 1}}}}, "DD-RSH-CAM": {"moments_and_shares": "Hirshfeld's and Voronoi's, in our DFT code", "nearest_atoms_of_the_replaced_atom_Å": {"Al": [2.48], "In": [2.62, 2.62, 2.62]}, "by_charge": {"0": {"nearest_atoms_Å": {"Al": [2.47], "In": [2.6, 2.64, 2.72]}, "guest_off_its_site_Å": 0.11, "largest_move_of_a_host_atom_Å": 0.11, "the_cell's_moment_μB": 1, "moment_on_the_guest_μB": 0.3, "highest_filled_orbital": {"eV": -0.31, "percent_on_the_guest": 18}, "lowest_empty_orbital": {"eV": 0.44, "percent_on_the_guest": 27}}, "-1": {"no_atom_moved_in_this_functional": true, "nearest_atoms_Å": {"Al": [2.45], "In": [2.57, 2.56, 2.57]}, "guest_off_its_site_Å": 0.04, "largest_move_of_a_host_atom_Å": 0.08, "the_cell's_moment_μB": 0, "highest_filled_orbital": {"eV": -0.19, "percent_on_the_guest": 21}, "lowest_empty_orbital": {"eV": 2.52, "percent_on_the_guest": 1}}}}}, "structure": {"host": {"relaxed_in": "r²SCAN+rVV10", "relaxed_by": "our DFT code", "cell": {"a": 5.973}, "sites": [["In", "3c", 0, 0.5, 0.5], ["Al", "1a", 0, 0, 0], ["As", "4e", 0.2392, 0.2392, 0.2392]], "starting_structure": "an ordered model of a disordered alloy, made by putting other elements into a structure from the Materials Project or the Crystallography Open Database and relaxing it with the learned potential PET-OMat"}, "defect_in_r²SCAN+rVV10": {"supercell_vectors_Å": [[-5.973, -5.973, 5.973], [-5.973, 5.973, 5.973], [-5.973, 0.0, -11.945]], "the_16_nearest_atoms_from_the_guest_by_charge_Å": {"0": [["Al", -1.39, -1.45, -1.42], ["In", -1.31, 1.53, 1.62], ["In", 1.68, 1.51, -1.31], ["In", 1.69, -1.34, 1.6], ["As", -2.8, 0.03, -2.83], ["As", -2.81, -2.85, 0.03], ["As", 0.06, -2.85, -2.85], ["As", 0.11, 3.11, -2.76], ["As", -2.77, 3.13, 0.08], ["As", 0.07, -2.78, 3.13], ["As", -2.81, 0.05, 3.18], ["As", 3.19, -2.81, 0.02], ["As", 3.22, 0.04, -2.83], ["As", 0.08, 3.14, 3.17], ["As", 3.2, 3.16, 0.04], ["As", 3.22, 0.06, 3.18]], "-1": [["Al", -1.41, -1.42, -1.41], ["In", -1.34, 1.56, 1.54], ["In", 1.54, -1.35, 1.54], ["In", 1.54, 1.54, -1.36], ["As", -2.84, 0.02, -2.85], ["As", -2.85, -2.85, 0.02], ["As", 0.03, -2.85, -2.85], ["As", -2.82, 0.05, 3.13], ["As", 3.14, -2.84, 0.05], ["As", 3.15, 0.05, -2.83], ["As", 0.05, -2.83, 3.14], ["As", -2.83, 3.15, 0.04], ["As", 0.05, 3.16, -2.84], ["As", 3.13, 3.14, 0.01], ["As", 3.14, 0.01, 3.14], ["As", 0.01, 3.15, 3.15]]}}}, "notes": {"on all the methods": ["Charges from +1 to −1 were calculated, in a supercell of 48 atoms whose images lie 10.3 Å apart. There, at one mean-value k-point, away from Γ, VASP relaxed 24 defect structures with PBEsol, and then, with r²SCAN+rVV10, the best at each charge that the defect held. A relaxation stops, often at its first step in the second functional, once it is predicted to gain under 4 meV more in the first or 8 meV in the second (16 after its first step), and that gain is counted. One that runs out of steps may have up to 50 meV left. The size correction (after Kumagai and Oba) uses a static permittivity of 13.6. Of the structures in PBEsol, 12 began from random distortions, at charges of +1, 0 and −1. Where PBEsol left other forms near the best there, the lowest few were relaxed in r²SCAN+rVV10 too. That stage found no clearly lower state that is counted.", "With r²SCAN+rVV10, VASP also ran the states that are stable or nearly so in a larger supercell, of 96 atoms whose images lie 14.6 Å apart, but at a charge of 0, a carrier that was held in the first cell didn't stay localised there by our test, which can be too strict. So they all keep the first cell's energies, of which that state's is less sure than usual.", "Only the nearest neighbours are listed, so longer bonds may be left out.", "Every value leaves out spin–orbit coupling, which in r²SCAN+rVV10 narrows the host's gap by 0.10 eV (14%).", "The host was relaxed with its symmetry kept. On a coarser k-mesh that both codes took, VASP's gap with the supercell's PAW files differs from our DFT code's in HSE06 by −0.013 eV (−1.3%), and in DD-RSH-CAM by −0.074 eV (−6.4%). The conduction-band bottom is set by our DFT code's gap, so depths below it from VASP's cells would change by as much against VASP's own.", "DD-RSH-CAM's share of exact exchange comes from the electronic permittivity in r²SCAN, and wasn't made self-consistent. Fitted to the screening in the random-phase approximation on r²SCAN's bands, its inverse range is 1.17 Å⁻¹.", "The search can still miss a lower structure. In 91 settled defects of a random sample, twelve further random starting structures at each charge that they held lowered the least energy at some Fermi level by over 0.1 eV in 11, in r²SCAN's first supercell. The median of those falls was 0.4 eV (17% of the gap), and the largest 1.9 eV. Counting unstable charges too, 27 of 424 states fell by over 0.1 eV. This record's values include no such further random structures.", "These energies are the first supercell's alone, at one k-point. ", "To scale any error here, 0.1 eV is 9.6% of this crystal's gap in HSE06. The tests and other runs of ours that the methods' notes cite mostly used earlier builds of the programs."], "on r²SCAN+rVV10": ["Aligned by the mean electrostatic potential, HSE06's valence-band top lies 0.17 eV below r²SCAN+rVV10's, and its conduction-band bottom 0.13 eV above r²SCAN+rVV10's, whose gap is 0.74 eV with the supercell's settings. Unless it is said below, a deep level stays put while those edges move, so its depth changes by that edge's shift.", "No positive state was found to be stable in the gap (though the crossing (+1/0) lies only 0.21 eV inside the valence band).", "At a charge of −1, it has 1 Al at 2.45 Å and 3 In at 2.57 Å, where As had 1 Al at 2.47 Å and 3 In at 2.63 Å. At a charge of 0, with one unpaired electron and 42% of the atoms' spin on one Ge and one In, it has 1 Al at 2.46 Å and 3 In at 2.59 to 2.68 Å, where As had 1 Al at 2.47 Å and 3 In at 2.63 Å.", "These energies put the crystal 8 meV per atom above its competing phases of other formulas, which is within the functional's error, so it is taken as level with them, which narrows the chemical potentials' range or fixes them.", "The following capture's numbers are only for information, and aren't settled, since a carrier didn't stay localised in the larger supercell. At a charge of 0 the defect can capture an electron from the conduction-band bottom, which frees 0.86 eV. The atoms then move, by 2.6 amu^½ Å in mass-weighted distance, and give 0.16 eV to phonons, so the emission peaks at 0.70 eV. Of that relaxation, 0.03 eV is the correction for the cell's size, mostly for the ions' polarisation beyond it. The motion and its forces are only those within the cell. By the forces that set off that motion, the phonons' mean energy is 22 meV, and so the Huang–Rhys factor is 7.4. That makes the band 0.14 eV wide at half its height in the cold, and 0.22 eV at 300 K. The two states' parabolas cross 0.75 eV up, which is the classical barrier to capture without light. Any error in HSE06's gap passes into these energies.", "These numbers aren't settled, and are only for information. With the Fermi level at the valence-band top, the formation energy came out at 1.34 eV at a charge of +1.", "The chemical potentials rest on energies at 0 K in r²SCAN+rVV10, by our DFT code, of the elements, the host and any competing phases, each relaxed within its symmetry and searched for lower magnetic states in small cells. Those phases were picked from lists of known and predicted crystals by earlier calculations and learned potentials' estimates, so one may have been missed. Unmeasured cells that seem to be only the host with a little of the guest weren't counted."], "on HSE06": ["Our DFT code then relaxed the perfect cell and three of the defect's structures in HSE06, on the same lattice but without dispersion forces. The perfect cell's atoms hardly moved. The valence-band top and the gap of 1.04 eV are HSE06's by our DFT code for the crystal's own cell, whose atoms were relaxed likewise, but on a k-mesh and with its symmetry kept. That hardly changed the gap.", "At each structure's end our DFT code searched for a lower electronic state, with the net spin free. The atoms were held in that search, so it can miss a state that is lower only once they have moved. For the states that count it found none more than 0.03 eV lower.", "As the Fermi level rises through the gap, the defect's charge goes from 0 to −1. (0/−1) lies 0.14 eV above the valence-band top and 0.90 eV below the conduction-band bottom. No positive state was found to be stable in the gap (though the crossing (+1/0) lies only 0.21 eV inside the valence band).", "Counting from the valence-band top, the study from r²SCAN+rVV10's energies, in the same gap, has (0/−1) at 0.18 eV.", "At a charge of −1, it has 1 Al at 2.45 Å and 3 In at 2.57 Å, where As had 1 Al at 2.47 Å and 3 In at 2.63 Å. At a charge of 0, with one unpaired electron and 43% of the atoms' spin on one Ge and one In, it has 1 Al at 2.47 Å and 3 In at 2.60 to 2.71 Å, where As had 1 Al at 2.47 Å and 3 In at 2.63 Å.", "The defect's own relaxation in HSE06 gained 0.04 eV at +1, 0.01 eV at 0 and 0.00 eV at −1."], "on DD-RSH-CAM": ["Our DFT code then relaxed the perfect cell and three of the defect's structures in DD-RSH-CAM, on the same lattice but without dispersion forces. The perfect cell's atoms hardly moved. The valence-band top and the gap of 1.15 eV are DD-RSH-CAM's by our DFT code for the crystal's own cell, whose atoms were relaxed likewise, but on a k-mesh and with its symmetry kept. That hardly changed the gap. DD-RSH-CAM's share of exact exchange falls from 100% at short range to 9% at long range, which is the inverse of the crystal's electronic permittivity, and is half way between at 0.4 Å.", "At each structure's end our DFT code searched for a lower electronic state, with the net spin free. The atoms were held in that search, so it can miss a state that is lower only once they have moved. For the states that count it found none more than 0.03 eV lower.", "As the Fermi level rises through the gap, the defect's charge goes from 0 to −1. (0/−1) lies 0.21 eV above the valence-band top and 0.95 eV below the conduction-band bottom. No positive state was found to be stable in the gap (though the crossing (+1/0) lies only 0.16 eV inside the valence band).", "Counting from the valence-band top, the study from r²SCAN+rVV10's energies, in HSE06's gap of 1.0 eV, has (0/−1) at 0.18 eV. That puts (0/−1) 0.86 eV below HSE06's conduction-band bottom.", "At a charge of −1, it has 1 Al at 2.45 Å and 3 In at 2.57 Å, where As had 1 Al at 2.47 Å and 3 In at 2.63 Å. At a charge of 0, with one unpaired electron and 42% of the atoms' spin on one Ge and one In, it has 1 Al at 2.47 Å and 3 In at 2.60 to 2.72 Å, where As had 1 Al at 2.47 Å and 3 In at 2.63 Å.", "The defect's own relaxation in DD-RSH-CAM gained 0.03 eV at +1, 0.01 eV at 0 and 0.00 eV at −1.", "At a charge of 0 the defect can capture an electron from the conduction-band bottom, which frees 0.95 eV. The atoms then move, by 3.0 amu^½ Å in mass-weighted distance, and give 0.22 eV to phonons, so the emission peaks at 0.73 eV. Of that relaxation, 0.04 eV is the correction for the cell's size, mostly for the ions' polarisation beyond it. The motion and its forces are only those within the cell. By the forces that set off that motion, the phonons' mean energy is 22 meV, and so the Huang–Rhys factor is 9.9. That makes the band 0.16 eV wide at half its height in the cold, and 0.26 eV at 300 K. The two states' parabolas cross 0.61 eV up, which is the classical barrier to capture without light. Any error in DD-RSH-CAM's gap passes into these energies. Stiff modes rule the phonons' mean energy, so the Huang–Rhys factor is a lower bound. This hybrid's light, as it's calculated here, wasn't checked against measurement. In r²SCAN+rVV10 a carrier at a charge of 0 didn't stay localised in the larger supercell. The hybrid wasn't run there, so the first cell's small size may be what holds its own, and this capture's numbers are less sure. This capture's relaxation rests on one k-point in the first supercell, and has no usable check on more. "]}, "run_times": ["HSE06 single point, with a search for lower states, in our DFT code (48 atoms): 138 s on 8 vCPUs (AMD EPYC).", "HSE06 relaxation, with a search for lower states, in our DFT code, 4 runs (48 atoms): 60 to 1,791 s each on 8 vCPUs (AMD EPYC, Intel Xeon).", "HSE06 band edges of the host in our DFT code (8 atoms): 7 s on 16 vCPUs (AMD EPYC).", "HSE06 relaxation of the host's own cell in our DFT code (8 atoms): 22 s on 8 vCPUs (Intel Xeon).", "HSE06 band edges of the host in our DFT code (8 atoms): 18 s on 8 vCPUs (AMD EPYC).", "DD-RSH-CAM single point, with a search for lower states, in our DFT code, 2 runs (48 atoms): 107 to 179 s each on 8 vCPUs (AMD EPYC).", "DD-RSH-CAM relaxation, with a search for lower states, in our DFT code, 4 runs (48 atoms): 82 to 459 s each on 8 vCPUs (AMD EPYC, Intel Xeon).", "DD-RSH-CAM band edges of the host in our DFT code (8 atoms): 8 s on 16 vCPUs (AMD EPYC).", "DD-RSH-CAM relaxation of the host's own cell in our DFT code (8 atoms): 57 s on 8 vCPUs (Intel Xeon).", "DD-RSH-CAM band edges of the host in our DFT code (8 atoms): 63 s on 8 vCPUs (Intel Xeon).", "HSE06 single point of a reference in our DFT code, 2 runs (2 atoms): 16 to 28 s each on 8 vCPUs (AMD EPYC).", "r²SCAN+rVV10 single point, with a search for lower states, in our DFT code, 3 runs (48 atoms): 31 to 86 s each on 8 vCPUs (AMD EPYC, Intel Xeon).", "r²SCAN+rVV10 single point of a reference in our DFT code, 2 runs (2 atoms): 8 s each on 8 vCPUs (Intel Xeon).", "G₀W₀ of the host in our DFT code (8 atoms): 101 s on 16 vCPUs (Intel Xeon).", "G₀W₀ of a doped supercell in our DFT code (48 atoms): 437 s on 16 vCPUs (Intel Xeon)."]}